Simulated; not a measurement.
{"formula": "Sc6Fe2Sn", "space_group": "Immm", "property": "magnetic ground state among collinear orders", "method": {"name": "r²SCAN", "program": "dft", "known_error": "On metals of V to Ni other than oxides and halides in our tests, it told rightly whether a magnet has a net moment or is an antiferromagnet in 82 of 96, made strong magnets' net moments 14% too large on average, and gave moments to 13 of 22 that have no magnetic order. Its competing phases and elements may have used any of our builds. Put on one zero, their energies agreed within 0.13 meV per atom in nine of ten, but about one magnetic run in fifty ended in another state."}, "notes": ["The moments are spins alone, and a site's is that within a sphere whose radius is about 0.4 of its atom's shortest bond.", "A label such as Sc1 counts that element's sites, in the structure's order.", "The values with spin–orbit coupling rest on a further run, with no atom moved and the spins started along c. All the others leave it out.", "Moments that are too large can reverse the polarisation's sign, as they do in iron.", "r²SCAN puts the magnetic metals Cr, Fe and Co too low in energy beside many of their compounds, so one that has been made can seem unstable, most of all where that element is among its competing phases.", "In our tests r²SCAN made most magnetic metals' net moments too large, a few by over half. A weak moment can be several times too large, and even a large one may not be real."], "caution": "Some of these results are doubtful; see the notes after them.", "structure": {"cell": {"a": 8.899, "b": 8.982, "c": 9.437}, "sites": [["Sc", "8l", 0, 0.2033, 0.1868], ["Sc", "8m", 0.2839, 0, 0.2384], ["Sc", "8n", 0.3114, 0.2835, 0], ["Fe", "4e", 0.1243, 0, 0], ["Fe", "4i", 0, 0, 0.3854], ["Sn", "2b", 0, 0.5, 0.5], ["Sn", "2d", 0.5, 0, 0.5]], "relaxed_in": "r²SCAN", "starting_structure": "a calculated one from the Alexandria database"}, "values": {"magnetic_order": "ferromagnetic", "kind_of_order_is_decided_in_this_method": true, "net_moment_μB_per_formula_unit": 1.47, "magnetisation_T": 0.091, "site_moments_μB": {"Sc1": -0.26, "Sc2": -0.18, "Sc3": -0.26, "Fe1": 2.12, "Fe2": 2.0}, "spin_polarisation_at_fermi_level_percent": -6, "with_spin_orbit": {"sizes_of_spin_moments_μB": {"Sc": 0.23, "Fe": {"from": 1.99, "to": 2.12}}, "net_spin_moment_μB_per_formula_unit": 1.46}, "without_it_on_the_same_k_points": {"sizes_of_spin_moments_μB": {"Sc": 0.23, "Fe": {"from": 2.0, "to": 2.12}}, "net_spin_moment_μB_per_formula_unit": 1.46}, "list_of_orders": [{"order": "parallel spins", "energy_meV_per_magnetic_atom": 0}, {"order": "spins opposed in none of the Fe2–Fe2 pairs at 2.16 Å, none of the Fe1–Fe1 pairs at 2.21 Å, none of the Fe1–Fe2 pairs at 3.80 Å, half at 5.70 Å and none of the Fe1–Fe1 pairs at 6.69 Å", "energy_meV_per_magnetic_atom": 9.6}, {"order": "spins opposed in none of the Fe2–Fe2 pairs at 2.16 Å, none of the Fe1–Fe1 pairs at 2.21 Å, none of the Fe1–Fe2 pairs at 3.80 Å, half at 5.70 Å and all of the Fe1–Fe1 pairs at 6.69 Å", "energy_meV_per_magnetic_atom": 9.6}, {"order": "spins opposed in all of the Fe2–Fe2 pairs at 2.16 Å, none of the Fe1–Fe1 pairs at 2.21 Å, none of the Fe1–Fe2 pairs at 3.80 Å, half at 5.70 Å and all of the Fe1–Fe1 pairs at 6.69 Å", "energy_meV_per_magnetic_atom": 75}]}, "ground_state": {"method": "r²SCAN", "program": "dft", "energy_above_hull_meV_per_atom": 51}, "notes_on_the_results": {"notes": ["By their coarse meshes of k-points, the list's energies can be several meV off.", "The polarisation is averaged over about 0.1 eV, and is negative since it favours the minority spin.", "The opposed moments on Sc are too small to count in the order's name, and over 0.5 μB they would make it ferrimagnetic.", "This is the lowest state found from 25 collinear starts. The list's distances and energies, per Fe, are from rougher runs with fewer k-points, on the structure relaxed from parallel spins. With the two compared states relaxed and with the full k-points, the best other state (spins opposed in none of the Fe2–Fe2 pairs at 2.16 Å, none of Fe1–Fe1 at 2.21 Å, none of Fe1–Fe2 at 3.80 Å, half at 5.70 Å and all of Fe1–Fe1 at 6.69 Å) lies 8.8 meV per Fe higher. The list leaves out further states, from +18.1 up."]}}